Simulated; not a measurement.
{"material": "amorphous Mg₀.₆Sr₀.₄O₀.₆₁N₀.₂₆ on GaN", "family": "amorphous insulators on GaN and silicon carbide", "design": {"channel": "GaN", "host": "Mg", "guest": "Sr", "share": 0.4, "nitrogen": 0.3}, "what": "one cell of amorphous Mg₀.₆Sr₀.₄O₀.₆₁N₀.₂₆", "formula": "Mg39Sr26N18O38", "method": "Quenched from the melt with the learned potential PET-MAD, which also gave the vibrations, and relaxed with its cell in r²SCAN (our DFT code). The gap with vibrations is from one snapshot, so its difference from the gap at rest is noisy. A gap is at Γ. It passes over one filled level for every 20 anions, and up to as many empty ones that are spread over fewer than ten atoms. The optical permittivity is from r²SCAN in VASP.", "check_against_measurements": {"summary": "Barriers for holes were compared with 18 photoemission values from three groups, mostly of simple oxides on GaN. A change of insulator within one group's values was 0.63 eV off, against 1.03 eV for predicting no change, but among the metal oxides alone it was hardly better than predicting no change. Barriers for electrons failed the same check (1.6 eV off, no better than no change), and oxynitrides, the interface's own dipole and the other properties are unchecked.", "properties": {"barrier for holes": {"bar": "missed, with an error in a change of 0.63 eV, where 0.5 was allowed and predicting no change gives 1.03", "least_change_taken_as_resolved": "0.65 eV"}}, "failed": {"barrier for electrons": "an error in a change of 1.63 eV, against a bar of 0.50 and 1.60 for predicting no change"}}, "known_limit": "Against 12 measured cases on GaN and SiC, ten of this method's conduction edges were within about 0.8 eV, as often high as low. MgO's was about 3 eV too low, and that of an oxide of Al and Ti 1.5 eV too high. So a change in the barrier for electrons between insulators was no better than predicting none.", "caveats": ["By our own rule, a cell is partly crystallised if its cations' strongest Bragg peak is over half a perfect crystal's. Glassy ones have 0.15 to 0.4 of it, and some lie between.", "The hybrid's gaps of these glasses can miss those of real films by about 2 eV either way. Silica's is 9.9 eV against a measured 8.9 (Afanas'ev and Stesmans, 2000), and MgO's barriers on GaN are 2.3 eV for holes and 0.1 for electrons, against a measured 1.2 and 2.8 (Supardan and colleagues, 2019)."], "quench_ps": 13.8, "partly_crystallised": false, "density_g_cm3": 3.405, "optical_permittivity_zz": 4.04, "gap_ev": {"r2scan": 1.106, "hse06": 1.732, "dielectric_dependent_pbe0": 2.415, "dielectric_dependent_pbe0_with_vibrations": 2.198}, "cations": {"Mg": {"anions_around": 3.821, "median_bond_angstrom": 2.024}, "Sr": {"anions_around": 5.115, "median_bond_angstrom": 2.578}}, "largest_force_left_ev_angstrom": 0.04, "structure_from_learned_potential": {"lattice_angstrom": [[12.612, 0.0, 0.0], [0.0, 12.612, 0.0], [0.0, 0.0, 12.612]], "sites_fractional": [["Sr", 0.5508, 0.1372, 0.503], ["Mg", 0.4171, 0.171, 0.7574], ["Mg", 0.8021, 0.3511, 0.1416], ["Mg", 0.6693, 0.1152, 0.7401], ["Sr", 0.6915, 0.5749, 0.6767], ["O", 0.4303, 0.2325, 0.622], ["O", 0.963, 0.2886, 0.648], ["O", 0.9448, 0.7906, 0.9165], ["Sr", 0.5869, 0.9111, 0.3708], ["Mg", 0.112, 0.9202, 0.4448], ["N", 0.1104, 0.9899, 0.6002], ["Mg", 0.0882, 0.8533, 0.951], ["O", 0.2655, 0.6914, 0.667], ["N", 0.5793, 0.9773, 0.1803], ["Mg", 0.7326, 0.9203, 0.1622], ["Mg", 0.8957, 0.4783, 0.9644], ["O", 0.4406, 0.2444, 0.2493], ["Mg", 0.3069, 0.7211, 0.02], ["N", 0.255, 0.4033, 0.7384], ["Mg", 0.5488, 0.8342, 0.1079], ["O", 0.3451, 0.9676, 0.6232], ["N", 0.4097, 0.0318, 0.382], ["N", 0.7558, 0.1406, 0.8754], ["Sr", 0.9518, 0.6772, 0.7736], ["O", 0.367, 0.7105, 0.8698], ["N", 0.1189, 0.3632, 0.2706], ["Mg", 0.3632, 0.905, 0.471], ["O", 0.0643, 0.9287, 0.2946], ["Mg", 0.6996, 0.5321, 0.8945], ["N", 0.1349, 0.4965, 0.5424], ["O", 0.1802, 0.8623, 0.8082], ["Sr", 0.3352, 0.7562, 0.2733], ["Mg", 0.2282, 0.2843, 0.8427], ["O", 0.8266, 0.015, 0.0872], ["O", 0.7031, 0.4597, 0.5098], ["O", 0.8415, 0.5315, 0.8234], ["O", 0.7028, 0.7694, 0.1332], ["O", 0.5238, 0.0658, 0.7887], ["Mg", 0.8172, 0.1695, 0.0302], ["Mg", 0.9791, 0.9028, 0.6186], ["Sr", 0.5578, 0.3762, 0.6095], ["Sr", 0.3675, 0.9326, 0.8516], ["Sr", 0.287, 0.1844, 0.3637], ["Mg", 0.0628, 0.3535, 0.0898], ["Mg", 0.1881, 0.5436, 0.6882], ["Sr", 0.3309, 0.3229, 0.1009], ["Mg", 0.1355, 0.628, 0.0963], ["Mg", 0.2229, 0.8626, 0.6372], ["Sr", 0.5966, 0.6141, 0.4387], ["O", 0.6898, 0.228, 0.6366], ["O", 0.6249, 0.6614, 0.859], ["Sr", 0.4252, 0.4876, 0.8297], ["Sr", 0.3448, 0.5943, 0.5125], ["Mg", 0.2534, 0.1024, 0.6193], ["O", 0.9311, 0.7469, 0.2332], ["N", 0.6268, 0.9585, 0.5763], ["Mg", 0.1414, 0.3765, 0.4337], ["Mg", 0.9274, 0.871, 0.3394], ["O", 0.5457, 0.875, 0.9523], ["O", 0.5883, 0.4352, 0.2883], ["O", 0.4583, 0.4313, 0.0116], ["O", 0.4929, 0.828, 0.7161], ["Mg", 0.4953, 0.9728, 0.6644], ["Mg", 0.6013, 0.2816, 0.246], ["O", 0.9687, 0.8343, 0.4836], ["Mg", 0.7606, 0.8676, 0.5765], ["Mg", 0.2184, 0.7134, 0.8155], ["N", 0.7519, 0.4753, 0.0361], ["O", 0.258, 0.5687, 0.0193], ["O", 0.9244, 0.1766, 0.3741], ["Sr", 0.778, 0.1162, 0.2686], ["Sr", 0.6027, 0.063, 0.9987], ["O", 0.8548, 0.8754, 0.7018], ["Sr", 0.6598, 0.8377, 0.7998], ["O", 0.4874, 0.5815, 0.6469], ["Mg", 0.0876, 0.7924, 0.2135], ["Mg", 0.9707, 0.2851, 0.2754], ["N", 0.1518, 0.6442, 0.2694], ["Sr", 0.9588, 0.5413, 0.2493], ["Sr", 0.1058, 0.0516, 0.7991], ["Sr", 0.8703, 0.9679, 0.8981], ["Sr", 0.0193, 0.1518, 0.5309], ["Mg", 0.5528, 0.7993, 0.5727], ["O", 0.7383, 0.608, 0.3091], ["Mg", 0.3914, 0.5466, 0.0934], ["Mg", 0.7281, 0.4603, 0.3537], ["O", 0.3545, 0.4733, 0.2243], ["Mg", 0.5083, 0.7216, 0.9409], ["N", 0.021, 0.5185, 0.0521], ["Mg", 0.4154, 0.7001, 0.7189], ["O", 0.658, 0.2115, 0.3738], ["O", 0.6911, 0.7295, 0.5714], ["N", 0.1913, 0.2448, 0.5285], ["Sr", 0.0949, 0.6742, 0.4574], ["Mg", 0.7786, 0.7447, 0.2694], ["Sr", 0.6163, 0.3316, 0.9724], ["O", 0.2263, 0.8215, 0.4711], ["Mg", 0.1046, 0.3554, 0.6383], ["O", 0.1173, 0.5984, 0.8162], ["O", 0.8474, 0.388, 0.293], ["O", 0.7786, 0.8974, 0.3142], ["N", 0.2716, 0.1349, 0.7978], ["Mg", 0.4429, 0.399, 0.3251], ["N", 0.1687, 0.7871, 0.0711], ["O", 0.3994, 0.4117, 0.4719], ["N", 0.6874, 0.2299, 0.1201], ["Mg", 0.209, 0.4965, 0.2599], ["O", 0.622, 0.4265, 0.7985], ["O", 0.1764, 0.3397, 0.9784], ["Mg", 0.1505, 0.4935, 0.9324], ["Sr", 0.6244, 0.5747, 0.1517], ["Sr", 0.0193, 0.0551, 0.1345], ["O", 0.0408, 0.0005, 0.9612], ["Mg", 0.3153, 0.3353, 0.59], ["Sr", 0.8693, 0.6995, 0.0515], ["Sr", 0.8144, 0.308, 0.7646], ["Mg", 0.4801, 0.0849, 0.249], ["N", 0.9381, 0.2484, 0.1153], ["Sr", 0.8006, 0.2864, 0.4892], ["N", 0.4644, 0.7641, 0.4376], ["N", 0.4521, 0.6996, 0.0983]]}, "structure_after_r2scan": {"lattice_angstrom": [[12.635, 0.013, -0.136], [0.013, 12.646, -0.268], [-0.136, -0.268, 12.476]], "sites_fractional": [["Sr", 0.5579, 0.1351, 0.5043], ["Mg", 0.4212, 0.1734, 0.7585], ["Mg", 0.7984, 0.3513, 0.1385], ["Mg", 0.6758, 0.1009, 0.7282], ["Sr", 0.6895, 0.5728, 0.6783], ["O", 0.4269, 0.2295, 0.6199], ["O", 0.9548, 0.2926, 0.6401], ["O", 0.954, 0.7888, 0.9244], ["Sr", 0.587, 0.9091, 0.3685], ["Mg", 0.111, 0.9228, 0.4504], ["N", 0.1103, 0.9938, 0.6095], ["Mg", 0.0966, 0.8527, 0.9643], ["O", 0.2622, 0.692, 0.6578], ["N", 0.5855, 0.979, 0.1798], ["Mg", 0.7361, 0.9173, 0.1616], ["Mg", 0.8936, 0.4719, 0.9667], ["O", 0.4391, 0.2424, 0.2424], ["Mg", 0.3097, 0.7177, 0.017], ["N", 0.2531, 0.4078, 0.737], ["Mg", 0.5496, 0.8346, 0.1076], ["O", 0.3461, 0.9743, 0.6223], ["N", 0.4181, 0.0309, 0.3815], ["N", 0.7636, 0.1304, 0.8682], ["Sr", 0.9501, 0.6737, 0.7753], ["O", 0.3691, 0.7038, 0.8643], ["N", 0.1162, 0.3634, 0.2643], ["Mg", 0.3642, 0.9084, 0.469], ["O", 0.0608, 0.9328, 0.3003], ["Mg", 0.6989, 0.5294, 0.8945], ["N", 0.1279, 0.4957, 0.5365], ["O", 0.1901, 0.867, 0.8148], ["Sr", 0.3305, 0.7562, 0.2691], ["Mg", 0.2291, 0.2913, 0.8379], ["O", 0.8253, 0.0147, 0.0875], ["O", 0.7009, 0.4605, 0.5109], ["O", 0.8408, 0.5297, 0.8267], ["O", 0.7037, 0.7666, 0.1312], ["O", 0.5259, 0.0689, 0.7941], ["Mg", 0.8183, 0.169, 0.0249], ["Mg", 0.983, 0.9033, 0.6262], ["Sr", 0.5547, 0.3745, 0.6052], ["Sr", 0.3758, 0.9351, 0.8582], ["Sr", 0.3042, 0.1898, 0.3776], ["Mg", 0.0612, 0.3569, 0.0866], ["Mg", 0.1859, 0.5439, 0.6831], ["Sr", 0.3243, 0.3192, 0.0955], ["Mg", 0.139, 0.6283, 0.0991], ["Mg", 0.2275, 0.8691, 0.6367], ["Sr", 0.5937, 0.6148, 0.4401], ["O", 0.6902, 0.225, 0.6337], ["O", 0.6287, 0.6608, 0.8598], ["Sr", 0.4195, 0.4924, 0.8313], ["Sr", 0.3407, 0.5861, 0.5032], ["Mg", 0.2484, 0.1045, 0.6256], ["O", 0.9311, 0.7465, 0.2345], ["N", 0.6338, 0.9623, 0.5919], ["Mg", 0.1403, 0.3715, 0.4288], ["Mg", 0.9265, 0.8733, 0.3424], ["O", 0.5425, 0.8722, 0.9522], ["O", 0.5838, 0.4378, 0.2883], ["O", 0.4539, 0.4251, 0.0094], ["O", 0.4891, 0.8295, 0.7145], ["Mg", 0.494, 0.9755, 0.6679], ["Mg", 0.5981, 0.2822, 0.2414], ["O", 0.9701, 0.8364, 0.4862], ["Mg", 0.7643, 0.8645, 0.5835], ["Mg", 0.2202, 0.7173, 0.8088], ["N", 0.7496, 0.4725, 0.0363], ["O", 0.2586, 0.5683, 0.0157], ["O", 0.9262, 0.1778, 0.3629], ["Sr", 0.7696, 0.118, 0.2647], ["Sr", 0.6116, 0.0616, 0.9966], ["O", 0.863, 0.8669, 0.7082], ["Sr", 0.659, 0.8363, 0.8007], ["O", 0.4838, 0.5759, 0.639], ["Mg", 0.0876, 0.794, 0.2193], ["Mg", 0.9673, 0.2894, 0.2697], ["N", 0.1505, 0.6443, 0.2739], ["Sr", 0.9589, 0.5436, 0.2508], ["Sr", 0.1148, 0.0523, 0.8156], ["Sr", 0.8801, 0.963, 0.8999], ["Sr", 0.0157, 0.1483, 0.5266], ["Mg", 0.5546, 0.8047, 0.5729], ["O", 0.7372, 0.6106, 0.3134], ["Mg", 0.3899, 0.5435, 0.0941], ["Mg", 0.7263, 0.4627, 0.3535], ["O", 0.3501, 0.4756, 0.2245], ["Mg", 0.5099, 0.7182, 0.9392], ["N", 0.0207, 0.5221, 0.0505], ["Mg", 0.4144, 0.6992, 0.7105], ["O", 0.6534, 0.217, 0.3731], ["O", 0.6888, 0.7302, 0.5822], ["N", 0.1847, 0.2424, 0.5301], ["Sr", 0.0973, 0.6778, 0.4635], ["Mg", 0.7789, 0.7439, 0.2698], ["Sr", 0.6117, 0.3296, 0.9668], ["O", 0.2274, 0.8281, 0.4702], ["Mg", 0.0963, 0.3579, 0.6323], ["O", 0.1193, 0.6037, 0.8124], ["O", 0.8456, 0.3906, 0.2935], ["O", 0.778, 0.8975, 0.317], ["N", 0.2772, 0.142, 0.8046], ["Mg", 0.4392, 0.3959, 0.3194], ["N", 0.1798, 0.7863, 0.0835], ["O", 0.385, 0.3964, 0.4646], ["N", 0.6854, 0.2297, 0.1149], ["Mg", 0.2053, 0.496, 0.2617], ["O", 0.6178, 0.4254, 0.796], ["O", 0.1714, 0.3431, 0.9728], ["Mg", 0.146, 0.4963, 0.9275], ["Sr", 0.6234, 0.5757, 0.1514], ["Sr", 0.0155, 0.0623, 0.1492], ["O", 0.0494, 0.9996, 0.9765], ["Mg", 0.31, 0.3326, 0.594], ["Sr", 0.8705, 0.6946, 0.0486], ["Sr", 0.8118, 0.3018, 0.7657], ["Mg", 0.481, 0.082, 0.2454], ["N", 0.9353, 0.2552, 0.1061], ["Sr", 0.803, 0.293, 0.4891], ["N", 0.4655, 0.7668, 0.4369], ["N", 0.4552, 0.6963, 0.0968]]}, "run_times": ["r²SCAN and HSE06 on the channel's crystal in our DFT code (4 atoms): 11 s on 16 vCPUs (Intel Xeon).", "melt, quench and vibrations of the glass with PET-MAD, 6 runs (121 atoms): 2,590 to 3,122 s each on 4 vCPUs (AMD EPYC).", "r²SCAN relaxation of the glass in our DFT code, 6 runs (121 atoms): 208 to 707 s each on 16 vCPUs (Intel Xeon).", "levels of the glass in our DFT code, once with HSE06 and twice with dielectric-dependent PBE0, 6 runs (121 atoms): 624 to 1,468 s each on 16 vCPUs (Intel Xeon).", "melt and quench of the insulator on the channel with PET-MAD, 10 runs (303 atoms): 765 to 2,216 s each on 16 vCPUs (AMD EPYC, Intel Xeon).", "r²SCAN relaxation of the stack in our DFT code, 10 runs (393 atoms): 577 to 1,870 s each on 16 vCPUs (Intel Xeon)."]}